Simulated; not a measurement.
{"series": "The ions of Al(NMe3)X, in the gas", "what_changes": "the ligand X", "about": "These values are gathered from the members' own records, and the series may have further members that aren't given here. A pair of members is compared in the methods that have both. The methods disagree on it if two put it in opposite orders, each by more than any stated margin, and it's otherwise too close to tell if one is within that margin. Signs are counted likewise. A percentage is null where the mean size is within the margin. Agreement between methods doesn't show that they're right.", "quantities": [{"quantity": "the vertical ionisation energy, in eV", "methods_and_checks": ["Single points in PySCF, in a triple-zeta basis with diffuse functions (quadruple zeta for CCSD(T)), on ωB97X-D3(BJ) structures, with a shared spin–orbit shift and, unless the value is vertical, zero-point energy. A member may never have been made. The check that follows covers only the members that are marked as within it. On 58 measured vertical ionisation energies of main-group molecules (all closed-shell, and mostly halides, hydrides and organics), ωB97M-V is off by a mean of 0.14 eV (1.3%), which passes the limit of 3% that was set beforehand, as do its trends."], "members": [{"member": "AlH(NMe3) (X = H)", "ωB97M-V": 6.58, "PBE0-D3(BJ)": 6.43, "r²SCAN-D4": 6.34, "B2GP-PLYP-D3(BJ)": 6.44, "CCSD(T)": 6.61}, {"member": "AlMe(NMe3) (X = Me)", "ωB97M-V": 6.35, "PBE0-D3(BJ)": 6.19, "r²SCAN-D4": 6.11, "B2GP-PLYP-D3(BJ)": 6.22, "CCSD(T)": 6.4}, {"member": "AlCl(NMe3) (X = Cl)", "ωB97M-V": 7.43, "PBE0-D3(BJ)": 7.24, "r²SCAN-D4": 7.11, "B2GP-PLYP-D3(BJ)": 7.26, "CCSD(T)": 7.4}], "agreement": {"margin": 0.05, "all methods": {"on_each_member's_sign": {"agree": 3, "disagree": 0}, "on_each_pair's_order": {"agree": 3, "disagree": 0}}, "PBE0-D3(BJ) against ωB97M-V": {"on_each_member's_sign": {"agree": 3, "disagree": 0}, "on_each_pair's_order": {"agree": 3, "disagree": 0}, "mean_difference": -0.167, "mean_absolute_difference_as_percent_of_the_mean_size": 2.5, "mean_absolute_difference_in_changes_between_members_as_percent_of_their_mean_size": 3.7}, "r²SCAN-D4 against ωB97M-V": {"on_each_member's_sign": {"agree": 3, "disagree": 0}, "on_each_pair's_order": {"agree": 3, "disagree": 0}, "mean_difference": -0.267, "mean_absolute_difference_as_percent_of_the_mean_size": 3.9, "mean_absolute_difference_in_changes_between_members_as_percent_of_their_mean_size": 7.4}, "B2GP-PLYP-D3(BJ) against ωB97M-V": {"on_each_member's_sign": {"agree": 3, "disagree": 0}, "on_each_pair's_order": {"agree": 3, "disagree": 0}, "mean_difference": -0.147, "mean_absolute_difference_as_percent_of_the_mean_size": 2.2, "mean_absolute_difference_in_changes_between_members_as_percent_of_their_mean_size": 3.7}, "CCSD(T) against ωB97M-V": {"on_each_member's_sign": {"agree": 3, "disagree": 0}, "on_each_pair's_order": {"agree": 3, "disagree": 0}, "mean_difference": 0.0167, "mean_absolute_difference_as_percent_of_the_mean_size": 0.5, "mean_absolute_difference_in_changes_between_members_as_percent_of_their_mean_size": 7.4}}}, {"quantity": "the adiabatic ionisation energy, in eV", "methods_and_checks": ["Single points in PySCF, in a triple-zeta basis with diffuse functions (quadruple zeta for CCSD(T)), on ωB97X-D3(BJ) structures, with a shared spin–orbit shift and, unless the value is vertical, zero-point energy. A member may never have been made. Each ion has the lowest form that any start reached. Other isomers weren't searched for, and may lie lower. The check that follows covers only the members that are marked as within it. On 34 measured adiabatic ionisation energies of main-group molecules (mostly small hydrides, halides and alkyls, and none of Ga, In, Sn or Zn), ωB97M-V is off by a mean of 0.16 eV (1.6%), which passes the limit of 3% that was set beforehand, as do its trends."], "members": [{"member": "AlH(NMe3) (X = H)", "ωB97M-V": 6.27, "PBE0-D3(BJ)": 6.11, "r²SCAN-D4": 6.0, "B2GP-PLYP-D3(BJ)": 6.08, "CCSD(T)": 6.26}, {"member": "AlMe(NMe3) (X = Me)", "ωB97M-V": 6.02, "PBE0-D3(BJ)": 5.83, "r²SCAN-D4": 5.72, "B2GP-PLYP-D3(BJ)": 5.85, "CCSD(T)": 6.02}, {"member": "AlCl(NMe3) (X = Cl)", "ωB97M-V": 6.96, "PBE0-D3(BJ)": 6.75, "r²SCAN-D4": 6.6, "B2GP-PLYP-D3(BJ)": 6.76, "CCSD(T)": 6.89}], "agreement": {"margin": 0.05, "all methods": {"on_each_member's_sign": {"agree": 3, "disagree": 0}, "on_each_pair's_order": {"agree": 3, "disagree": 0}}, "PBE0-D3(BJ) against ωB97M-V": {"on_each_member's_sign": {"agree": 3, "disagree": 0}, "on_each_pair's_order": {"agree": 3, "disagree": 0}, "mean_difference": -0.187, "mean_absolute_difference_as_percent_of_the_mean_size": 2.9, "mean_absolute_difference_in_changes_between_members_as_percent_of_their_mean_size": 5.3}, "r²SCAN-D4 against ωB97M-V": {"on_each_member's_sign": {"agree": 3, "disagree": 0}, "on_each_pair's_order": {"agree": 3, "disagree": 0}, "mean_difference": -0.31, "mean_absolute_difference_as_percent_of_the_mean_size": 4.8, "mean_absolute_difference_in_changes_between_members_as_percent_of_their_mean_size": 9.6}, "B2GP-PLYP-D3(BJ) against ωB97M-V": {"on_each_member's_sign": {"agree": 3, "disagree": 0}, "on_each_pair's_order": {"agree": 3, "disagree": 0}, "mean_difference": -0.187, "mean_absolute_difference_as_percent_of_the_mean_size": 2.9, "mean_absolute_difference_in_changes_between_members_as_percent_of_their_mean_size": 3.2}, "CCSD(T) against ωB97M-V": {"on_each_member's_sign": {"agree": 3, "disagree": 0}, "on_each_pair's_order": {"agree": 3, "disagree": 0}, "mean_difference": -0.0267, "mean_absolute_difference_as_percent_of_the_mean_size": 0.4, "mean_absolute_difference_in_changes_between_members_as_percent_of_their_mean_size": 7.4}}}, {"quantity": "the peak of the total cross section for ionisation by electrons, in Å²", "methods_and_checks": ["The binary-encounter-Bethe (BEB) model, on PySCF's Hartree–Fock orbitals with its threshold moved to DFT's ionisation energy, or on G₀W₀'s levels from ωB97X-D3(BJ). Both have core potentials beyond Ne. On 13 measured peak cross sections of main-group molecules (etchants, CO2 and halides of Si, Ga, Ge and Sn), BEB on Hartree–Fock's levels is off by a mean of 1.54 Å² (20.6%), and it misses the limits that were set beforehand (20% in values, 50% in their differences, and 85% of those with the right sign). On those 13, BEB on G₀W₀'s levels is off by 22.7%, and misses the limits too. On 7 more (alcohols, oxides of nitrogen and C2H2), which are too few to judge, the two are off by 12.5% and 20.6%, or 16.1% and 19.5% with a rough value for SiMe4."], "members": [{"member": "AlH(NMe3) (X = H)", "BEB on Hartree–Fock's levels": 14.8, "BEB on G₀W₀'s levels": 16.2}, {"member": "AlMe(NMe3) (X = Me)", "BEB on Hartree–Fock's levels": 17.5, "BEB on G₀W₀'s levels": 19.3}, {"member": "AlCl(NMe3) (X = Cl)", "BEB on Hartree–Fock's levels": 16.9, "BEB on G₀W₀'s levels": 18.8}], "agreement": {"BEB on G₀W₀'s levels against BEB on Hartree–Fock's levels": {"on_each_member's_sign": {"agree": 3, "disagree": 0}, "on_each_pair's_order": {"agree": 3, "disagree": 0}, "mean_difference": 1.7, "mean_absolute_difference_as_percent_of_the_mean_size": 10.4, "mean_absolute_difference_in_changes_between_members_as_percent_of_their_mean_size": 18.5}}}, {"quantity": "the mean static electronic polarisability, in Å³", "methods_and_checks": ["ωB97M-V without its VV10 term, in PySCF, with all electrons in x2c-TZVPPall and diffuse functions. The polarisability is the electronic part alone, from the dipole in small static fields. The check that follows covers only the members that are marked as within it. On 16 measured polarisabilities (of hydrides, halides, three metallocenes and OsO4), ωB97M-V is off by a mean of 0.31 Å³ (3.6%), which passes the limit of 6% that was set beforehand, as do its trends."], "members": [{"member": "AlH(NMe3) (X = H)", "ωB97M-V": 14.9}, {"member": "AlMe(NMe3) (X = Me)", "ωB97M-V": 17.2}, {"member": "AlCl(NMe3) (X = Cl)", "ωB97M-V": 15.7}]}]}